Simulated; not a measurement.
{"formula": "AuSn3P", "space_group": "P2_1/m", "property": "Mössbauer parameters", "of": {"nucleus": "197Au"}, "method": {"name": "r²SCAN+rVV10", "program": "dft", "known_error": "Those of linear gold(I) were 11 to 38% too small, and those of square-planar gold(III) up to 1.9 mm/s off, most of all where the measured one is near zero."}, "notes": ["Spin–orbit coupling is left out, which can move the gradients at and beside Au and Sn. In our tests it moved some heavy elements' by next to nothing, and Bi's in Bi₂Se₃ by over half.", "The line was fitted to shifts from −1.47 to +2.45 mm/s, so one outside that range may be further off."], "structure": {"cell": {"a": 7.587, "b": 4.012, "c": 8.828, "beta": 111.71}, "sites": [["Au", "2e", 0.0735, 0.25, 0.3151], ["Sn", "2e", 0.1716, 0.25, 0.6765], ["Sn", "2e", 0.2201, 0.25, 0.0539], ["Sn", "2e", 0.6501, 0.25, 0.5957], ["P", "2e", 0.5413, 0.25, 0.838]], "relaxed_in": "r²SCAN+rVV10", "starting_structure": "a calculated one from the Alexandria database"}, "values": {"sites": {"Au": {"isomer_shift_mm_per_s": null, "quadrupole_splitting_mm_per_s": -1.67, "Vzz_1e21_V_per_m2": -15.5, "asymmetry": 0.29, "Vzz_axis": "at 47° to its shortest bond (to Sn)"}}}, "ground_state": {"method": "r²SCAN+rVV10", "program": "dft", "energy_above_hull_meV_per_atom": 92, "magnetic_order": "none"}, "notes_on_the_results": {"notes": ["The parameters are for atoms at rest. Velocities are for the γ ray of 77.3 keV. The splitting has the sign of eQVzz, for the ground level's tabulated quadrupole moment Q of +547 mb (Stone, IAEA, INDC(NDS)-0833, 2021).", "At Au the isomer shift comes out as +3.96 mm/s.", "By Löwdin's projections in the DFT code, Au's d orbitals hold 9.61 electrons, and dxy + dx²−y² − (dxz + dyz)/2 − dz² is +0.04, with z along the axis of Vzz. These counts move charge from anions to cations, so they compare only between sites with like neighbours, and to about 0.03 electron. A positive imbalance makes Vzz more positive, but uneven p orbitals, which aren't counted, often outweigh it.", "The isomer shift is against a source in Pt, from the density at the nucleus by a straight line that is fitted to the measured shifts of 12 sites. It misses those by nearly a fifth of their range, so the shift isn't given as a value."]}, "run_times": {"this_property": ["r²SCAN+rVV10 single point with electric field gradients (10 atoms, 1,620 k-points): 1.7 min on 16 vCPUs (Intel Xeon).", "r²SCAN+rVV10 single point with electric field gradients on a coarser k-mesh as a check (10 atoms, 756 k-points): 2.6 min on 4 vCPUs (Intel Xeon).", "r²SCAN+rVV10 single point (10 atoms, 360 k-points): 22 s on 16 vCPUs (Intel Xeon).", "Together these used 44 vCPU-minutes."]}}